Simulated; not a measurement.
{"formula": "Ni2AuGa", "space_group": "P4/mmm", "property": "electric field gradients and quadrupole couplings", "method": {"name": "r²SCAN", "program": "our DFT code", "known_error": "These runs use's own PAW data, which differ from the ground state's."}, "notes": ["The gradients are for atoms at rest. Vzz is the tensor's principal value of largest size. A coupling is the size of eQVzz/h, for the isotope's tabulated quadrupole moment Q (Stone, IAEA, INDC(NDS)-0833, 2021).", "Spin–orbit coupling is left out, which can move the gradients at and beside Au. In our tests it moved some heavy elements' by next to nothing, and Bi's in Bi₂Se₃ by over half."], "caution": "Some of these results are doubtful; see the notes after them.", "values": {"sites": {"Ni": {"Vzz_1e21_V_per_m2": -3.65, "asymmetry": 0.26, "isotope": "61Ni", "quadrupole_coupling_size_MHz": 14.3, "highest_NQR_line_MHz": 7.23}, "Au": {"Vzz_1e21_V_per_m2": -16.6, "asymmetry": 0.0, "Vzz_axis": "along c", "isotope": "197Au", "quadrupole_coupling_size_MHz": 219, "highest_NQR_line_MHz": 110}, "Ga": {"Vzz_1e21_V_per_m2": -0.98, "asymmetry": 0.0, "isotope": "69Ga", "quadrupole_coupling_size_MHz": 4.05, "highest_NQR_line_MHz": 2.03}}}, "structure": {"cell": {"a": 3.805, "c": 3.57}, "sites": [["Ni", "2e", 0, 0.5, 0.5], ["Au", "1a", 0, 0, 0], ["Ga", "1c", 0.5, 0.5, 0]], "relaxed_in": "r²SCAN", "starting_structure": "a calculated one from the Alexandria database"}, "ground_state": {"method": "r²SCAN", "program": "our DFT code", "energy_above_hull_meV_per_atom": 61, "magnetic_order": "none"}, "notes_on_the_results": {"notes": ["By Löwdin's projections in our DFT code, Au's d orbitals hold 9.58 electrons, and dxy + dx²−y² − (dxz + dyz)/2 − dz² is −0.04, with z along the axis of Vzz. These counts move charge from anions to cations, so they compare only between sites with like neighbours, and to about 0.03 electron. A positive imbalance makes Vzz more positive, but uneven p orbitals, which aren't counted, often outweigh it.", "The gradient at Au is less sure than the known error says. Those of linear gold(I) were 11 to 38% too small, and those of square-planar gold(III) up to 1.9 mm/s off, most of all where the measured one is near zero.", "The gradient at Ni is less sure than the known error says. In our repeats of gradients over 0.3 × 10²¹ V/m² that passed our other checks, our DFT code's and VASP's sizes differed by over a quarter at 17 of 48 sites of Ni, against 4% of the sites of most other elements.", "At Ni and Ga, a coarser mesh of k-points may change the gradient by up to a quarter, or by 0.04 × 10²¹ V/m² where it is small."]}, "run_times": {"this_property": ["Our DFT code, r²SCAN single point with electric field gradients (4 atoms, 18,900 k-points): 85 s on 4 vCPUs (Intel Xeon).", "Our DFT code, r²SCAN single point with electric field gradients on a coarser k-mesh as a check (4 atoms, 7,200 k-points): 17 s on 4 vCPUs (Intel Xeon).", "Our DFT code, r²SCAN single point (4 atoms, 4,056 k-points): 26 s on 4 vCPUs (AMD EPYC).", "Together these used 8.5 vCPU-minutes."]}}